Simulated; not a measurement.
{"formula": "Ga2I3", "space_group": "P2_1/c", "property": "electric field gradients and quadrupole couplings", "method": {"name": "r²SCAN+rVV10", "program": "dft", "known_error": "In our tests on 74 crystals, 83 quadrupole couplings of various elements lay typically 10% from the measured ones, and within 25% four times in five, though small ones can be far off."}, "notes": ["The gradients are for atoms at rest. Vzz is the tensor's principal value of largest size. A coupling is the size of eQVzz/h, for the isotope's tabulated quadrupole moment Q (Stone, IAEA, INDC(NDS)-0833, 2021). A site's number counts its element's sites in the structure's order.", "Spin–orbit coupling is left out, which can move the gradients at and beside I. In our tests it moved some heavy elements' by next to nothing, and Bi's in Bi₂Se₃ by over half.", "The remaining notes are on the crystal's structure and ground state.", "The gap of a halide in r²SCAN+rVV10 is typically 25 to 35% too narrow, by our tests."], "structure": {"cell": {"a": 7.605, "b": 8.494, "c": 13.578, "beta": 123.12}, "sites": [["Ga", "4e", 0.1254, 0.0987, 0.0593], ["Ga", "4e", 0.2511, 0.6277, 0.2939], ["I", "4e", 0.0604, 0.6629, 0.9146], ["I", "4e", 0.3134, 0.2026, 0.9576], ["I", "4e", 0.4145, 0.5132, 0.7639]], "relaxed_in": "r²SCAN+rVV10", "starting_structure": "a calculated one from the Materials Project"}, "values": {"sites": {"Ga1": {"Vzz_1e21_V_per_m2": -8.39, "asymmetry": 0.13, "isotope": "69Ga", "quadrupole_coupling_size_MHz": 34.7, "highest_NQR_line_MHz": 17.4}, "Ga2": {"Vzz_1e21_V_per_m2": -1.9, "asymmetry": 0.67, "isotope": "69Ga", "quadrupole_coupling_size_MHz": 7.84, "highest_NQR_line_MHz": 4.2}, "I1": {"Vzz_1e21_V_per_m2": 44.1, "asymmetry": 0.31, "Vzz_axis": "towards a neighbouring Ga", "isotope": "127I", "quadrupole_coupling_size_MHz": 734, "highest_NQR_line_MHz": 216}, "I2": {"Vzz_1e21_V_per_m2": 37.8, "asymmetry": 0.31, "Vzz_axis": "towards a neighbouring Ga", "isotope": "127I", "quadrupole_coupling_size_MHz": 629, "highest_NQR_line_MHz": 185}, "I3": {"Vzz_1e21_V_per_m2": 41.6, "asymmetry": 0.53, "Vzz_axis": "towards a neighbouring Ga", "isotope": "127I", "quadrupole_coupling_size_MHz": 692, "highest_NQR_line_MHz": 198}}}, "ground_state": {"method": "r²SCAN+rVV10", "program": "dft", "energy_above_hull_meV_per_atom": 9, "magnetic_order": "none"}, "notes_on_the_results": {"notes": ["By Löwdin's projections, I1's p orbital along the axis of Vzz holds 1.50 electrons, and the two across it 1.82 each on average; I2's p orbital along the axis of Vzz holds 1.53 electrons, and the two across it 1.80 each on average; I3's p orbital along the axis of Vzz holds 1.51 electrons, and the two across it 1.81 each on average. These counts move charge from anions to cations, so they compare only between sites with like neighbours, and to about 0.03 electron. In our tests such counts followed large changes of a gradient, but not always those of about 10%."]}, "run_times": {"this_property": ["r²SCAN+rVV10 single point with electric field gradients (20 atoms, 60 k-points): 19 s on 16 vCPUs (AMD EPYC).", "r²SCAN+rVV10 single point (20 atoms, 60 k-points): 29 s on 16 vCPUs (AMD EPYC).", "Together these used 13 vCPU-minutes."]}}